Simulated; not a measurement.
{"formula": "Rb2Na2CeSe4", "space_group": "C2/m", "property": "spin–orbit splittings at the band edges", "method": {"name": "r²SCAN with spin–orbit coupling", "program": "dft", "known_error": "In our tests on 11 semiconductors with no atom heavier than tellurium, r²SCAN's split-off energies were typically 5% under the measured ones (in Carrier and Wei, arXiv:cond-mat/0403409), while its gaps are usually too narrow, and its spin splittings have had only one test against measurement (Sakano et al., arXiv:1205.3005)."}, "notes": ["The bands, and so the gap, were made self-consistent with spin–orbit coupling, with no atom moved.", "The crystal has an inversion, which with time reversal keeps every level twofold, so no band's spins are split.", "Coordinates of k are in the reciprocal axes of the conventional cell.", "The remaining notes are on the crystal's structure and ground state.", "r²SCAN leaves the 4f electron of trivalent Ce at the Fermi level, which can make an insulator a metal. A partly filled 4f shell has several states in r²SCAN, and a calculation can end in one that is up to 0.1 eV per atom above the lowest."], "caution": "The crystal's structure or ground state is in some doubt; see the notes after the results.", "values": {"r²SCAN_gap_without_the_coupling_eV": 1.03, "r²SCAN_gap_with_the_coupling_eV": 0.91, "valence_top_at": "zone-boundary point k = (1, 0, 0)", "conduction_bottom_at": "zone-boundary point k = (0.5, 0.5, 0)", "valence_spin_splitting_meV": 0, "valence_spin_splitting_coefficient_α_eV_Å": 0, "conduction_spin_splitting_meV": 0, "conduction_spin_splitting_coefficient_α_eV_Å": 0}, "structure": {"cell": {"a": 16.296, "b": 4.45, "c": 8.064, "beta": 111.22}, "sites": [["Rb", "4i", 0.1366, 0, 0.5588], ["Na", "4i", 0.3199, 0, 0.0228], ["Ce", "2a", 0, 0, 0], ["Se", "4i", 0.1884, 0, 0.1834], ["Se", "4i", 0.4954, 0, 0.2337]], "relaxed_in": "r²SCAN+rVV10", "starting_structure": "a calculated one from the Alexandria database"}, "ground_state": {"method": "r²SCAN+rVV10", "program": "dft", "energy_above_hull_meV_per_atom": 55, "magnetic_order": "none"}, "notes_on_the_results": {"notes": ["Without the coupling, the valence edge at the zone-boundary point k = (1, 0, 0) has three levels within 195 meV. With it, the second pair of levels there lies 159 meV lower than the first, and the third 247 meV lower. The closest fit to one threefold level has a split-off energy of 107 meV. That doesn't count as a value, since without the coupling another level lies only 39 meV beyond them, and may be among those pairs.", "Without the coupling, the conduction edge isn't a threefold level that lies clear of the other bands, so it gets no split-off energy.", "The remaining notes are on the crystal's structure and ground state.", "At its size, the gap in r²SCAN+rVV10 is typically 20 to 40% too narrow, by our tests, and can be under half the real one.", "Its Ce comes out tetravalent, with no moment, which is doubtful in a compound without N, O, F or Cl: in our tests Ce was trivalent in all 30 such compounds that had a gap and a measured structure, though most of their formulas ask for that. So the real crystal, if it exists, may have moments on Ce, and then a narrower gap or none, whatever the method's usual error."]}, "run_times": {"this_property": ["r²SCAN single point, 2 runs (9 atoms): 9 s (36 k-points) and 19 s (144 k-points) on 4 vCPUs (Intel Xeon).", "r²SCAN single point with band energies, 2 runs (9 atoms, 36 k-points): 16 s (bands at 32 k-points) and 22 s (bands at 85 k-points) on 4 vCPUs (Intel Xeon).", "r²SCAN+SOC single point with band energies (9 atoms, 36 k-points, with a search for the band edges over many further k-points): 22 s on 16 vCPUs (Intel Xeon).", "Together these used 10 vCPU-minutes."]}}